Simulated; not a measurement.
{"formula": "TiV3O9", "space_group": "C2/c", "property": "surface energy and work function", "of": {"face": "(0 0 1)", "terminations": ["O, with TiO at 0.76 Å beneath it as cut", "2 O, with V at 0.19 Å beneath it as cut"]}, "method": {"name": "r²SCAN on a slab", "program": "dft", "known_error": "In our r²SCAN tests on four faces of Fe and Ni, work functions were 0.25 to 1.0 eV too low, and Fe's mean surface energy matched measurement; other magnets' are untested."}, "notes": ["The slab was started in the crystal's magnetic order, and no other was tried at the face.", "The surface stress is rough: in our test on one face of a metal, it went from 0.8 to 1.9 N/m with the mesh and the thickness.", "The cut breaks 4.1 Ti–O (1.96 to 1.97 Å) and 4.1 V–O (1.69 to 1.75 Å) bonds per nm², for the two new faces together.", "The slab's two sides differ, so its energy and stress are their means, and any pair of numbers is in the order of the terminations.", "In r²SCAN+U (U = 1.4 eV on Ti and 1 eV on V) the crystal has a gap of 0.35 eV. Here it's relaxed and cut without the U, which our slabs keep only for closed shells, or for magnets with a clear gap. The slab's d or f electrons may still have settled in other orbitals than the crystal's, which isn't checked directly.", "The slab's atoms weren't shaken in DFT, so any distortion that orders the orbitals at the face may have been missed. In our tests with a U on six faces whose ions have a choice of orbitals, shaking lowered two surface energies, by 12 and 23%.", "The slab is bare and stoichiometric. A learned potential (PET-OMat) chose its cut and starting positions, from which r²SCAN relaxed it, with its middle held. A reconstruction may have been missed, and no other thickness was tried.", "The remaining notes are on the crystal's structure and ground state.", "Without a U, r²SCAN can turn an insulating oxide or halide with moments into a metal.", "r²SCAN can give a metal moments that are too large, or that the real one lacks, and can choose the wrong order."], "caution": "Some of these results are doubtful; see the notes after them.", "values": {"mean_surface_energy_J_per_m2": 0.83, "work_function_eV": [7.4, 5.53], "mean_tensile_surface_stress_averaged_over_directions_N_per_m": 0.5, "outer_atoms_move_out_from_slab_middle_A": [{"O": 0.61}, {"O": {"least": -0.8, "greatest": 0.87}}]}, "structure": {"cell": {"a": 14.094, "b": 6.985, "c": 10.095, "beta": 126.3}, "sites": [["Ti", "4c", 0.25, 0.25, 0], ["V", "4e", 0, 0.4727, 0.25], ["V", "8f", 0.1224, 0.099, 0.1808], ["O", "4a", 0, 0, 0], ["O", "8f", 0.0696, 0.3266, 0.193], ["O", "8f", 0.1035, 0.3869, 0.9069], ["O", "8f", 0.1634, 0.0392, 0.844], ["O", "8f", 0.2306, 0.1296, 0.1578]], "relaxed_in": "r²SCAN", "starting_structure": "a calculated one from the Alexandria database", "slab": {"atoms": 52, "thickness_A": 16.3, "surface_cell": {"a": 6.99, "b": 7.87, "gamma": 116.4}}}, "ground_state": {"method": "r²SCAN", "program": "dft", "energy_above_hull_meV_per_atom": 40, "magnetic_order": "ferromagnetic"}, "notes_on_the_results": {"notes": ["Relaxing forms new V–O bonds of 1.78 Å in place of severed ones.", "It moves O atoms by up to 1.7 Å, so the values are of a face that has rearranged, and may no longer end as it was cut.", "Another cut of this face, which the learned potential puts about as low or lower, wasn't calculated to the end or failed a check.", "The remaining notes are on the crystal's structure and ground state.", "The crystal's relaxation began in space group Cc with 26 atoms in the primitive cell, and ended within 0.03 Å of the higher symmetry of space group C2/c.", "The ground state's Fermi level lies about 0.5 eV above a gap of about 2.2 eV, with 2 electrons between them for every 26 atoms."]}, "run_times": {"this_property": ["The learned potential PET-OMat, first guess at the structure, which DFT may not use (26 atoms): 13 s on 4 vCPUs (AMD EPYC).", "The learned potential PET-OMat, screening and relaxations of candidate slabs, 4 runs: from 2.3 min (at most 96 atoms, 1 face) to 11 min (at most 96 atoms, 12 faces) on 16 vCPUs (AMD EPYC), summing to 25 min.", "r²SCAN relaxation in a fixed cell, 5 runs (spin-polarised, cell with vacuum): from 6.9 min (52 atoms, 25 k-points, 10 steps) to 15 min (52 atoms, 30 k-points, 18 steps) on 16 vCPUs (AMD EPYC), summing to 49 min.", "r²SCAN single point, 8 runs (spin-polarised): from 2.0 min (52 atoms, 56 k-points, cell with vacuum) to 6.0 min (52 atoms, 49 k-points, cell with vacuum) on 16 vCPUs (AMD EPYC), summing to 33 min.", "Together these used 29 vCPU-hours.", "These runs were for 5 cuts of its faces together."]}}